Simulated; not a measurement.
{"formula": "C13H10N2O3", "space_group": "P-1", "property": "spin–orbit splittings at the band edges", "method": {"name": "r²SCAN with spin–orbit coupling", "program": "dft", "known_error": "In our tests on 11 semiconductors with no atom heavier than tellurium, r²SCAN's split-off energies were typically 5% under the measured ones (in Carrier and Wei, arXiv:cond-mat/0403409), while its gaps are usually too narrow, and its spin splittings have had only one test against measurement (Sakano et al., arXiv:1205.3005)."}, "notes": ["The bands, and so the gap, were made self-consistent with spin–orbit coupling, with no atom moved.", "The crystal has an inversion, which with time reversal keeps every level twofold, so no band's spins are split.", "Coordinates of k are in the reciprocal axes of the conventional cell."], "caution": "The crystal's structure or ground state is in some doubt; see the notes after the results.", "values": {"r²SCAN_gap_without_the_coupling_eV": 1.94, "r²SCAN_gap_with_the_coupling_eV": 1.94, "valence_top_at": "near k = (−0.51, 0.48, 0.08)", "conduction_bottom_at": "zone-boundary point k = (−0.5, 0.5, 0.5)", "valence_spin_splitting_meV": 0, "valence_spin_splitting_coefficient_α_eV_Å": 0, "conduction_spin_splitting_meV": 0, "conduction_spin_splitting_coefficient_α_eV_Å": 0}, "structure": {"cell": {"a": 5.132, "b": 9.298, "c": 11.124, "alpha": 92.47, "beta": 92.69, "gamma": 94.84}, "sites": [["C", "2i", 0.0077, 0.2569, 0.0685], ["C", "2i", 0.0259, 0.0992, 0.6869], ["C", "2i", 0.0231, 0.2127, 0.9492], ["C", "2i", 0.1959, 0.6507, 0.9268], ["C", "2i", 0.1895, 0.1171, 0.8981], ["C", "2i", 0.1977, 0.0649, 0.7819], ["C", "2i", 0.2268, 0.4475, 0.6222], ["C", "2i", 0.2907, 0.6431, 0.043], ["C", "2i", 0.3754, 0.4568, 0.3135], ["C", "2i", 0.3985, 0.962, 0.7546], ["C", "2i", 0.4531, 0.4134, 0.6777], ["C", "2i", 0.4341, 0.2016, 0.3949], ["C", "2i", 0.4916, 0.6468, 0.6348], ["H", "2i", 0.0444, 0.387, 0.5942], ["H", "2i", 0.1325, 0.2218, 0.1404], ["H", "2i", 0.1778, 0.4428, 0.2752], ["H", "2i", 0.2675, 0.5974, 0.8483], ["H", "2i", 0.2441, 0.9216, 0.5795], ["H", "2i", 0.2408, 0.1686, 0.353], ["H", "2i", 0.3306, 0.0784, 0.9623], ["H", "2i", 0.4439, 0.5864, 0.0841], ["H", "2i", 0.422, 0.195, 0.4923], ["H", "2i", 0.4961, 0.3085, 0.7071], ["O", "2i", 0.1616, 0.7245, 0.1196], ["O", "2i", 0.247, 0.5896, 0.5954], ["O", "2i", 0.433, 0.0632, 0.1686], ["N", "2i", 0.103, 0.8795, 0.398], ["N", "2i", 0.3819, 0.8994, 0.6428]], "relaxed_in": "r²SCAN+rVV10", "starting_structure": "a measured one from the Crystallography Open Database"}, "ground_state": {"method": "r²SCAN+rVV10", "program": "dft", "energy_above_hull_meV_per_atom": 308, "magnetic_order": "none"}, "notes_on_the_results": {"notes": ["Without the coupling, neither edge is a threefold level that lies clear of the other bands, so no split-off energy is given.", "The remaining notes are on the crystal's structure and ground state.", "Its volume ends 8% smaller than in the measured structure from which it began. The calculation leaves out thermal and zero-point expansion.", "In our tests on crystals of molecules, so narrow a gap in r²SCAN+rVV10 was typically 25 to 40% narrower than HSE06's, which may itself be too narrow."]}, "run_times": {"this_property": ["r²SCAN single point, 2 runs (56 atoms): 8 s (20 k-points) and 16 s (80 k-points) on 16 vCPUs (AMD EPYC).", "r²SCAN single point with band energies, 2 runs (56 atoms, 20 k-points): 9 s (bands at 29 k-points) and 17 s (bands at 81 k-points) on 16 vCPUs (AMD EPYC).", "r²SCAN+SOC single point with band energies (56 atoms, 20 k-points, with a search for the band edges over many further k-points): 24 s on 16 vCPUs (AMD EPYC).", "Together these used 20 vCPU-minutes."]}}